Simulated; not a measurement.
{"step": "CH3CH2NHCH3* → CH3CHNHCH3* + H*", "face": "NiSi(111)", "about": "Part of a network of reactions for the thermal atomic layer deposition of NiSi on itself. The slab was cut from the crystal at rev-vdW-DF2's lattice (a = 5.156, b = 3.364, c = 5.600 Å), and is 8.2 Å thick, with its lowest 57% of atoms held and Ni and Si outermost. In rev-vdW-DF2 it had the lowest surface energy, by only 1 to 3%, of 39 endings of 9 low-index faces that aren't polar, each in its smallest cell, at chemical potentials midway between those of the film's equilibria with its two neighbouring solids. In rev-vdW-DF2's tests of this slab with Cl, CO and an adatom, a finer k-mesh than the energies' moved an energy of adsorption by up to 0.01 eV (0.8%), a wider cell (where the site was the same) by 0.009 eV (0.7%), and more held layers by 0.03 eV (2.3%), where the percentages are of those energies' mean size.", "method": "Plane-wave PAW DFT in our DFT code. rev-vdW-DF2 made the structures and vibrations, from starts that learned potentials proposed, and r²SCAN+rVV10, optB88-vdW and RPBE are single points on those structures. optB88-vdW is close kin to rev-vdW-DF2, so their agreement shows little, and RPBE has no dispersion, so it binds large fragments too weakly. A star marks what is adsorbed. Each fragment is alone in its cell on a clean face, where a film that grows is crowded and rough. Energies are electronic, with no zero-point energy unless they say so. The slab is Ni42Si48, with its lowest 51 atoms held, in a cell of 1.16 nm² by 27.5 Å, with a dipole correction. Its k-mesh is 2×2 shifted for structures and 3×3 shifted for energies, which are extrapolated from a Gaussian smearing of 0.2 eV. Each energy had a search for lower electronic states. rev-vdW-DF2's also tested for a magnet, and the other methods have spin only where it found one. Wavenumbers are with the slab held still, so by the reduced mass the stretch of a bond to one of its atoms is too low, by up to about half where that atom is much the lighter. Reactants and products are each at their lowest found, and apart, from runs that aren't among those timed here. Free molecules and solids were relaxed in rev-vdW-DF2 too, in cells and meshes of their own, and each method has one cutoff for them and the slab. Atoms count as bonded within 1.22 times the sum of their covalent radii plus 0.1 Å, and hollows of different stacking aren't told apart.", "search": "The learned potential PET-MAD began 18 scans and 40 guesses with the bonds half made, and refined the lowest, which it also tried at 24 other places. Another learned potential climbed from 32 copies of the lowest tops. DFT tried 4 of the lowest paths, and a lower one may exist. Moves between sites and conformers are taken to be faster than the step. One calculator jumped between all these structures, which is the likely cause of any warning on its trajectory's energy.", "known_errors": ["Against 15 barriers of small molecules on Ru, Rh, Ir and NiAl, derived from measurements (three are those of functionals that match molecular beams, one of them RPBE), the mean absolute error was 0.41 eV (46% of the mean size) in rev-vdW-DF2, 0.50 (55%) in r²SCAN+rVV10, 0.35 (39%) in optB88-vdW and 0.16 (18%) in RPBE. On average rev-vdW-DF2 put the 7 from the gas 0.56 eV (77%) too low, the 5 splittings on the surface 0.29 eV (31%) too low and the 3 recombinations 0.28 eV (22%) too high. In rev-vdW-DF2, 29 differences between them of over 0.2 eV (0.87 on average) were 58% off, and 86% had the right sign. So rev-vdW-DF2 missed our pass mark (0.2 eV and 25%, with differences under 50% off and 85% right in sign). RPBE met it. Trends between faces are barely tested. No measured case had a halogen, a precursor or a large ligand, or was on Mo or a silicide.", "A random 162 steps were searched again on PET-MAD alone, about three times as hard and from another seed. In rev-vdW-DF2 its top was over 0.1 eV lower (about 14% of a typical barrier) in 24, and that much higher in 11. Only 10 of the lower ones were converged saddles that lead to the products, and those were at most 0.5 eV lower.", "As a test of the program alone, VASP made r²SCAN+rVV10 single points on the same structures for 1099 steps of smaller fragments without spin. Its barriers differed from our DFT code's by a mean 0.004 eV (0.6% of their mean size), and by at most 0.03."], "outcome": "In DFT a rough band between a minimum of the reactants and one of the products showed no saddle above both, so the top is the highest minimum on it.", "top_above_the_reactants_eV": {"rev-vdW-DF2": 1.27, "r²SCAN+rVV10": 1.39, "optB88-vdW": 1.25, "RPBE": 1.15, "range": "0.24 eV, 19% of their mean size (0.14 eV without RPBE)"}, "top_above_the_free_molecule_eV": {"rev-vdW-DF2": -0.3, "r²SCAN+rVV10": -0.41, "optB88-vdW": -0.35, "RPBE": 0.49, "range": "0.90 eV, 232% of their mean size (0.11 eV without RPBE)", "signs": "differ, but only by RPBE's"}, "reaction_energy_eV": {"rev-vdW-DF2": -0.34, "r²SCAN+rVV10": -0.43, "optB88-vdW": -0.36, "RPBE": -0.21, "range": "0.22 eV, 66% of their mean size (0.09 eV without RPBE)", "signs": "agree"}, "rates": {"about": "By transition-state theory, at kT/h over the highest in free energy of the top and the two sides, with no tunnelling, diffusion or count of equivalent paths. Where two fragments meet, a constant is per site, and is to be multiplied by both coverages. The adsorbate's atoms vibrate harmonically on a rigid slab, with imaginary modes and those under 50 cm⁻¹ raised to that, which understates the entropy of what is loosely bound.", "°C": [200, 300, 400], "forward": {"rev-vdW-DF2_zero_point_change_to_the_top_eV": -0.18, "rev-vdW-DF2_prefactor_over_the_top_at_300_°C_per_s": "2.2e+14", "log10_rate_constant_per_s": {"rev-vdW-DF2": [2.6, 4.8, 6.3], "r²SCAN+rVV10": [1.3, 3.7, 5.5], "optB88-vdW": [2.8, 5.0, 6.5], "RPBE": [3.8, 5.8, 7.2], "range": [2.5, 2.1, 1.7], "range_without_RPBE": [1.5, 1.3, 1.0]}}, "backward": {"rev-vdW-DF2_zero_point_change_to_the_top_eV": -0.06, "rev-vdW-DF2_prefactor_over_the_top_at_300_°C_per_s": "1.8e+15", "log10_rate_constant_per_s": {"rev-vdW-DF2": [-1.4, 1.7, 3.8], "r²SCAN+rVV10": [-3.6, -0.1, 2.3], "optB88-vdW": [-1.3, 1.7, 3.9], "RPBE": [1.3, 3.8, 5.7], "range": [4.9, 3.9, 3.4], "range_without_RPBE": [2.3, 1.8, 1.6]}}, "from_the_gas": {"about": "Of an ideal gas that is trapped at every collision, and then either leaves or takes this step, on 15 sites a nm².", "collisions_per_site_and_s_at_10_Pa": [11000.0, 9500.0, 8800.0], "log10_chance_per_collision": {"rev-vdW-DF2": [0.0, -0.1, -0.2], "r²SCAN+rVV10": [0.0, 0.0, 0.0], "optB88-vdW": [0.0, 0.0, -0.1], "RPBE": [-7.5, -6.5, -5.7], "range": [7.5, 6.5, 5.7], "range_without_RPBE": [0.0, 0.1, 0.2]}}}, "in_rev-vdW-DF2": {"apart": {"CH3CH2NHCH3*": "N to 1 Si", "CH3CHNHCH3*": "C to 1 Si; N to 1 Si", "H*": "H to 1 Si"}, "along_the_path": {"before": {"eV_against_the_top_on_the_structures_mesh": -0.24, "parting_C5–H6_Å": 1.18, "bonded": "no bond to the slab"}, "top": {"eV_against_the_top_on_the_structures_mesh": 0.0, "parting_C5–H6_Å": 2.9, "bonded": "H to 1 Si"}, "after": {"eV_against_the_top_on_the_structures_mesh": 0.0, "parting_C5–H6_Å": 2.9, "bonded": "H to 1 Si"}}, "at_the_top": {"bonds_to_the_slab_Å": {"H6–Si(s)": [1.51]}, "own_bonds_Å": {"C1–C5": 1.48, "C5–N8": 1.3, "N8–C10": 1.46}, "bader_charge_e": -0.07, "bader_charges_e": {"C1": 0.03, "C5": 0.58, "N8": -1.15, "C10": 0.32}, "work_function_eV": {"clean": 4.92, "with_it": 3.33}, "largest_move_of_a_slab_atom_Å": 0.08, "wavenumbers_cm-1": "15 42 49 86 103 126 136 147 278 354 535 569 579 662 867 869 974 999 1078 1088 1158 1298 1349 1385 1406 1417 1428 1442 1496 1600 2011 2912 2917 2983 2996 3002 3046 3051 3066", "structure_Å": "C1 0.00 0.00 3.74; H2 0.91 0.60 3.87; H3 -0.44 -0.19 4.74; H4 0.27 -0.98 3.32; C5 -1.01 0.65 2.88; H6 1.53 0.59 1.47; H7 -1.84 0.07 2.47; N8 -1.06 1.93 2.62; H9 -1.79 2.23 1.94; C10 -0.07 2.93 2.99; H11 0.89 2.74 2.47; H12 0.10 2.94 4.07; H13 -0.44 3.91 2.66; Si(s) 1.95 0.53 0.02"}}, "notes": ["No barrier was sought between the gas and its adsorbed state."], "run_times": ["a search for a fragment's poses with the learned potential PET-MAD (103 atoms): 996 s on 16 vCPUs (AMD EPYC).", "a search for a step's saddles with the learned potential PET-MAD (103 atoms): 1,017 s on 16 vCPUs (AMD EPYC).", "rev-vdW-DF2 search for a saddle and its ends in our DFT code, with the learned potential PET-MAD choosing the steps (103 atoms): 1,613 s on 16 vCPUs (AMD EPYC).", "rev-vdW-DF2 relaxation of a slab in our DFT code (90 atoms): 40 s on 16 vCPUs (AMD EPYC).", "rev-vdW-DF2 single point on a slab in our DFT code, with a search for lower electronic states, 3 runs (90 to 103 atoms): 25 to 445 s each on 16 vCPUs (AMD EPYC, Intel Xeon).", "r²SCAN+rVV10 single point on a slab in our DFT code, with a search for lower electronic states, 2 runs (90 to 103 atoms): 171 to 206 s each on 16 vCPUs (AMD EPYC).", "optB88-vdW single point on a slab in our DFT code, with a search for lower electronic states, 2 runs (90 to 103 atoms): 38 to 53 s each on 16 vCPUs (AMD EPYC).", "RPBE single point on a slab in our DFT code, with a search for lower electronic states, 2 runs (90 to 103 atoms): 40 to 47 s each on 16 vCPUs (AMD EPYC).", "searches for saddles and their ends with a learned potential, and not DFT (103 atoms): 9 s on one shared H100.", "rev-vdW-DF2 force constants of an adsorbate by finite differences in our DFT code, 3 runs (103 atoms): 495 to 1,260 s each on 16 vCPUs (AMD EPYC, Intel Xeon)."]}